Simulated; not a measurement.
{"formula": "Rb2NaTiCl6", "space_group": "Immm", "property": "relaxed structure and formation energy", "method": {"name": "r²SCAN+U+rVV10 (U = 1.4 eV on Ti)", "program": "dft", "known_error": "On oxides and halides with a U in our tests, it missed measured formation enthalpies by 0.03 eV per atom and volumes by 2% on average. Its competing phases and elements may have used any of our builds. Put on one zero, their energies agreed within 0.13 meV per atom in nine of ten, but about one magnetic run in fifty ended in another state."}, "notes": ["A learned potential took the relaxation's first steps, and DFT finished it. No distortion of lower symmetry was looked for, except any that an order of spins or orbitals brings, so the crystal may be unstable against one.", "The hull is built from a list of measured and predicted phases of these elements, in the same method. Most of those were relaxed by a learned potential and then loosely by DFT, which in a few left the potential's cell as it was.", "The energies of the metals with a U, and of O₂, F₂ and Cl₂, each have a shift that is fitted to measured formation enthalpies.", "A label such as Cl1 counts that element's sites, in the structure's order.", "The formation energy is relative to bcc Rb, bcc Na, Ti's fitted energy and Cl₂'s fitted energy.", "Our list of phases has no other structure of this formula, so none was compared.", "In our tests on five chlorides and bromides, the gap in r²SCAN with a U was up to 1.5 eV too narrow.", "r²SCAN+U+rVV10 can choose the wrong magnetic order, or give one to a crystal that really has none.", "A U can give moments to a compound with one d electron that really has none, as it does the metal SrVO₃, and VO₂, whose ions really pair.", "With a U, an order of the d orbitals can distort a crystal far more than it really does."], "caution": "Some of these results are doubtful; see the notes after them.", "values": {"formation_energy_eV_per_atom": -2.139, "energy_above_hull_meV_per_atom": 0, "band_gap_eV": 1.57, "gap_is_direct": true, "least_direct_gap_eV": 1.57, "density_g_per_cm3": 2.86, "volume_Å3_per_atom": 26.42, "magnetic_order": "ferromagnetic", "kind_of_order_is_decided_in_this_method": false, "net_moment_μB_per_formula_unit": 1.0, "dimensions_of_bonding": 3, "is_polar": false, "nearest_neighbours_Å": {"Ti–Cl": 2.42, "Na–Cl": 2.67, "Rb–Cl": 3.58}, "neighbours": {"Rb": "12 Cl (2 at 3.58, 4 at 3.60 and 6 at 3.61 Å) [RbCl₁₂ cuboctahedron]", "Na": "6 Cl at 2.67 Å [NaCl₆ octahedron]", "Ti": "6 Cl (4 at 2.42 and 2 at 2.44 Å) [TiCl₆ octahedron]", "Cl1": "1 Ti at 2.44 Å, 1 Na at 2.67 Å and 4 Rb (2 at 3.58 and 2 at 3.61 Å)", "Cl2": "1 Ti at 2.42 Å, 1 Na at 2.67 Å and 4 Rb (2 at 3.60 and 2 at 3.61 Å)"}, "lowest_mixture_of_other_formulas": [{"formula": "Rb3Ti2Cl9", "space_group": "Cmc2_1", "share_of_atoms": 0.7, "formation_energy_eV_per_atom": -2.116, "structure_is_by_analogy": true}, {"formula": "NaCl", "space_group": "Fm-3m", "share_of_atoms": 0.2, "formation_energy_eV_per_atom": -2.091, "structure_is_from": "the Materials Project"}, {"formula": "RbCl", "space_group": "Pm-3m", "share_of_atoms": 0.1, "formation_energy_eV_per_atom": -2.226, "structure_is_from": "the Materials Project"}], "energy_above_that_mixture_meV_per_atom": -18}, "structure": {"cell": {"a": 7.154, "b": 7.223, "c": 10.224}, "sites": [["Rb", "4i", 0, 0, 0.2508], ["Na", "2b", 0, 0.5, 0.5], ["Ti", "2d", 0.5, 0, 0.5], ["Cl", "4j", 0.5, 0, 0.2611], ["Cl", "8n", 0.2371, 0.2618, 0]], "relaxed_in": "r²SCAN+U+rVV10 (U = 1.4 eV on Ti)", "before_relaxation": {"source": "a calculated one from the Alexandria database", "space_group": "Fm-3m", "cell": {"a": 10.398}, "sites": [["Rb", "8c", 0.25, 0.25, 0.25], ["Na", "4a", 0, 0, 0], ["Ti", "4b", 0.5, 0.5, 0.5], ["Cl", "24e", 0.2658, 0, 0]]}}, "notes_on_the_results": {"notes": ["Another state ties with parallel spins, which are shown by convention.", "The crystal's structure is within 0.1 Å of space group Fm-3m.", "The crystal's relaxation began in space group Fm-3m with 10 atoms in the primitive cell, and didn't keep that symmetry.", "Through its 6 Cl, Na shares corners with 6 Ti. Through its 6 Cl, Ti shares corners with 6 Na. That count leaves out Rb.", "The RbCl in the mixture lies 5 meV per atom below its usual form, which is in space group Fm-3m (COD 9009736).", "The magnetic order is undecided, since the lowest states are too close to rank with confidence. The spins lie 7.2 Å or more apart and hardly couple, so they would be paramagnetic at all but the lowest temperatures.", "The gap depends on the order: in r²SCAN+U+rVV10 and on the same k-points, another state, with opposed spins and no net moment, has a gap that is 0.20 eV wider.", "Occupations of the d shells' natural orbitals, out of 1 for each spin, with U = 1.4 eV on Ti: Ti, majority 0.99, 0.26, 0.24, 0.11, 0.10 and minority 0.23, 0.22, 0.09 × 2, 0.07.", "The electrons with a U may settle in several states, and this is the lowest that a search found in this cell. The orbitals with a U have less symmetry than the starting structure, and the atoms were free to follow.", "The band gap is direct, at the zone-boundary point k = (0, 0, 1). Both edges of the gap belong to the majority spin. Here k is in the reciprocal axes of the conventional cell."]}, "run_times": {"relaxation_and_ground_state": ["The learned potential PET-MAD, first guess at the structure, which DFT may not use (10 atoms): 16 s on 4 vCPUs (Intel Xeon).", "r²SCAN+U+rVV10 single point (10 atoms, 4×4×4 k-mesh, spin-polarised): 48 s on 4 vCPUs (Intel Xeon).", "r²SCAN+U+rVV10 search for the lowest filling of the orbitals, 3 runs (10 atoms, 2×2×2 k-mesh, spin-polarised, light settings): 18 s to 4.8 min each on 4 vCPUs (Intel Xeon), summing to 7.5 min.", "r²SCAN+U+rVV10 single point, 12 runs: from 11 s (10 atoms, 48 k-points, light settings) to 39 s (10 atoms, 48 k-points, spin-polarised) on 4 vCPUs (Intel Xeon), summing to 3.9 min.", "r²SCAN+U+rVV10 single point, 3 runs (20 atoms, spin-polarised, light settings): from 7 s (24 k-points) to 17 s (32 k-points) on 16 vCPUs, summing to 35 s.", "r²SCAN+U+rVV10 relaxation, 5 runs (spin-polarised): from 10 s (10 atoms, 48 k-points, 4 steps) to 81 s (10 atoms, 48 k-points, 11 steps) on 16 vCPUs (Intel Xeon), summing to 2.4 min.", "r²SCAN+U+rVV10 single point with band energies, 2 runs (10 atoms, 144 k-points, spin-polarised): 8 s (bands at 4 k-points) and 14 s (bands at 54 k-points) on 16 vCPUs (Intel Xeon).", "Together these used 1.7 vCPU-hours."]}}